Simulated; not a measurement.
{"formula": "AlNpO3", "space_group": "R-3c", "property": "effective masses", "method": {"name": "r²SCAN without spin–orbit coupling or phonons, as the bare bands' conductivity masses, averaged over each edge's carriers at 300 K", "program": "The DFT code and BoltzTraP2 26.3.1"}, "notes": ["A carrier's mass is the harmonic mean over directions.", "The distance to the next band is the least at one k-point, among the states within 0.1 eV of the edge.", "The moments are held in their order, which a real crystal may have lost at 300 K. Another order, even of nearly the same energy, can halve or double a heavy mass.", "Values are capped at 50 mₑ. A heavier mass is only rough, and the interpolation's noise can make it far too light.", "In reality an actinide's 5f bands are much changed by spin–orbit coupling and by correlation, which are left out, so the figures for any edge that is made of them are only a rough guide.", "The remaining notes are on the crystal's structure and ground state.", "A partly filled 5f shell has several states in r²SCAN, and a calculation can end in one that is up to 0.1 eV per atom above the lowest, with another gap and another ranking of the magnetic orders.", "The ground state's moments on neptunium are the spins alone, without the orbital moments that spin–orbit coupling brings. The real moments on neptunium, and their order, may be quite different, or they may vanish.", "r²SCAN puts the filled 5f levels of neptunium too high and the empty ones too low, so the real gap may be much wider than r²SCAN's, as it was by 1.5 to 2 eV in our tests of three dioxides.", "With spin–orbit coupling a gap in r²SCAN is usually too narrow, so it needn't be nearer the real one than the gap without.", "r²SCAN can choose the wrong magnetic order, or give one to a crystal that really has none."], "caution": "Some of these results are doubtful; see the notes after them.", "structure": {"cell": {"a": 5.319, "c": 12.973}, "sites": [["Al", "6b", 0, 0, 0], ["Np", "6a", 0, 0, 0.25], ["O", "18e", 0.4716, 0, 0.25]], "relaxed_in": "r²SCAN", "starting_structure": "a calculated one from the Open Quantum Materials Database"}, "values": {"electron_mass_mₑ": 1.4, "electron_masses_by_direction_mₑ": {"in the ab plane": 1.4, "along c": 1.4}, "electron_density_of_states_mass_mₑ": 2.0, "effective_density_of_conduction_states_at_300_K_per_cm3": 7e+19, "distance_to_the_next_conduction_band_of_its_spin_eV": 0.0, "hole_mass_mₑ": 11, "hole_masses_by_direction_mₑ": {"in the ab plane": 7.8, "along c": "over 50"}, "hole_density_of_states_mass_mₑ": 11, "effective_density_of_valence_states_at_300_K_per_cm3": 9.4e+20, "distance_to_the_next_valence_band_of_its_spin_eV": 0.01}, "ground_state": {"method": "r²SCAN", "program": "dft", "energy_above_hull_meV_per_atom": 0, "magnetic_order": "antiferromagnetic"}, "notes_on_the_results": {"notes": ["Two bands of one spin meet at the conduction bottom, to within 5 meV.", "Holes: 7.79 mₑ in the ab plane and 170 along c, with a harmonic mean of 11.4. Their density-of-states mass, with all bands and valleys, is 11.2 mₑ. At the edge's own wavevector, the next band of its spin lies 0.08 eV lower. Among the states within 0.1 eV of the edge, that vertical distance falls to about 0.01 eV.", "The gap of these bands, 1.59 eV, is well under HSE06's, 2.87, so their edges may be other states than the real ones, or have other shapes.", "The magnetic cell is twice as large as the crystal's primitive cell. That folds the bands, so the next band can be the same one, brought from another wavevector."], "on_the_method": {"known_error": "We have no test on magnets or on bands as narrow as its holes', whose masses depend strongly on the functional, and whose real carriers often hop as small polarons."}}, "run_times": {"this_property": ["r²SCAN single point with band energies, 5 runs (20 atoms, 242 k-points, spin-polarised): from 72 s (bands at 46 k-points) to 2.3 min (bands at 320 k-points) on 16 vCPUs (Intel Xeon), summing to 9.0 min.", "BoltzTraP2, band interpolation and Boltzmann transport (20 atoms, 24 bands, 485 irreducible k-points): 13 s on 4 vCPUs (AMD EPYC).", "Together these used 2.4 vCPU-hours."]}}